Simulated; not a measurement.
{"formula": "Ga2Se3", "space_group": "Cc", "property": "point defect", "of": {"defect": "Mg on Ga's site", "site": ["Ga", "4a", 0, 0.085, 0]}, "method": {"name": "r²SCAN supercell at one k-point, searched from several starting structures in PBEsol, corrected for its size, and set against HSE06's band edges", "program": "VASP 6.6.1, with our DFT code for the band edges and the permittivity, and pydefect 0.10.1 for the correction", "known_error": "Twenty-four acceptors' levels were 0.26 eV from measured ones on average, and mostly too deep, and localised holes were up to 0.8 eV too deep; formation energies were 0.5 eV off for Schottky and Frenkel pairs, nearly all in halides, and a like calculation of neutral oxygen vacancies was 0.8 eV off."}, "notes": ["Charges from +1 to −1 were calculated, in a supercell of 50 atoms whose images lie 10.9 Å apart. There, at one mean-value k-point, away from Γ, VASP relaxed nine defect structures with PBEsol, and then, with r²SCAN, the best at each charge that the defect held. A relaxation stops, often at its first step in the second functional, once it is predicted to gain under 4 meV more in the first or 8 meV in the second, and that gain is counted. One that runs out of steps may have up to 50 meV left. The size correction (after Kumagai and Oba) uses a static permittivity of 9.5 to 12.0 by axis. Of two sites it is on the one that is lowest at a charge of −1, by 0.02 eV in PBEsol. Its other charges were started only there, and on another site its levels may differ.", "Only the nearest neighbours are listed, so longer bonds may be left out.", "The remaining notes are on the crystal's structure and ground state.", "The gap in r²SCAN is typically 20 to 30% too narrow, by our tests."], "caution": "Some of these results are doubtful; see the notes after them.", "structure": {"cell": {"a": 6.727, "b": 11.829, "c": 6.696, "beta": 108.6}, "sites": [["Ga", "4a", 0, 0.085, 0], ["Ga", "4a", 0.032, 0.2514, 0.5036], ["Se", "4a", 0.1342, 0.4146, 0.3631], ["Se", "4a", 0.145, 0.2565, 0.8898], ["Se", "4a", 0.1617, 0.0782, 0.3849]], "relaxed_in": "r²SCAN", "starting_structure": "a measured one from the Crystallography Open Database"}, "values": {"host_band_gap_eV": 2.11, "stable_charges": [0, -1], "further_charges_may_be_stable": true, "transition_levels": [{"charges": "0/-1", "above_valence_band_eV": 0.54, "below_conduction_band_eV": 1.57, "kind": "hole localised at the defect"}], "formation_energy_with_fermi_level_at_valence_band_top_eV": {"0": 0.84, "-1": 1.39}, "formation_energy_with_fermi_level_in_mid_gap_eV": 0.33, "growth_for_these_energies": {"favours_the_defect": "most", "chemical_potentials_from_elements_at_0_K_eV": {"Mg": -3.05, "Ga": -1.76}, "in_equilibrium_with": ["elemental Se", "solid MgGa₂Se₄ (structure by analogy)"]}, "unpaired_electrons": {"0": 1, "-1": 0}, "capture_of_a_carrier": {"charge_before": 0, "captures": "electron", "zero_phonon_line_eV": 1.57, "relaxation_energy_eV": 0.27, "mean_phonon_energy_meV": 30, "huang_rhys_factor": 9.2, "classical_barrier_to_nonradiative_capture_eV": 1.52, "emission_peak_if_radiative_eV": 1.29, "emission_width_at_300_K_eV": 0.3}}, "ground_state": {"method": "r²SCAN", "program": "our DFT code", "energy_above_hull_meV_per_atom": 0, "magnetic_order": "none"}, "notes_on_the_results": {"notes": ["Aligned by the mean electrostatic potential, HSE06's valence-band top lies 0.29 eV below r²SCAN's, and its conduction-band bottom 0.22 eV above r²SCAN's, whose gap is 1.60 eV with the supercell's settings. Unless it is said below, a deep level stays put while those edges move, so its depth changes by that edge's shift.", "At the level (0/−1) the hole is localised on a single Se (one with 1 Ga and 1 Mg neighbours). Its energy is taken from the orbital that it empties, in the distorted cell with that orbital filled, since r²SCAN would spread it out, and moves with the valence-band top from r²SCAN to HSE06. It isn't known whether the defect can turn positive, since no starting structure put a second hole into the first one's distortion.", "At a charge of −1, it has 4 Se at 2.47 to 2.58 Å, where Ga had 4 Se at 2.34 to 2.46 Å. At a charge of 0 the defect has the localised hole. 69% of its orbital is on one Se, with 6% on another Se nearby. The first Se's bond to Ga, of 2.28 Å, lengthens by 0.11 Å, and its bond to Mg, of 2.47 Å, lengthens by 0.10 Å.", "At a charge of 0 the defect can capture an electron from the conduction-band bottom, which frees 1.57 eV. The atoms then move, by 2.5 amu^½ Å in mass-weighted distance, and give 0.27 eV to phonons, so the emission peaks at 1.29 eV. Of that relaxation, 0.08 eV is the correction for the cell's size, mostly for the ions' polarisation beyond it. The motion and its forces are only those within the cell. By the forces that set off that motion, the phonons' mean energy is 30 meV, and so the Huang–Rhys factor is 9.2. That makes the band 0.21 eV wide at half its height in the cold, and 0.30 eV at 300 K. The two states' parabolas cross 1.5 eV up, which is the classical barrier to capture without light. Any error in HSE06's gap passes into these energies. Stiff modes rule the phonons' mean energy, so the Huang–Rhys factor is a lower bound. In our tests in GaN, this method's emission peaks were 0.15 to 0.9 eV too low.", "With the Fermi level less than 0.72 eV below the conduction-band bottom its energy is below zero, so it would form until it had pushed the Fermi level back.", "The remaining notes are on the crystal's structure and ground state.", "Only estimates put some other structures of this formula higher, so one may still be lower. They rest partly on a stored DFT result in VASP's r²SCAN, shifted by a fit to the scale of our DFT code's r²SCAN, and partly on a structure that a learned potential relaxed, and DFT didn't."]}, "run_times": {"this_property": ["Our DFT code, r²SCAN single point (10 atoms, 36 k-points): 5 s on 4 vCPUs (AMD EPYC 9R05).", "Our DFT code, HSE06 single point with band energies (10 atoms, 36 k-points, bands at 1 k-point): 69 s on 16 vCPUs (AMD EPYC).", "Our DFT code, r²SCAN single point with band energies (10 atoms, 80 k-points, bands at 4 k-points): 47 s on 4 vCPUs (Intel Xeon).", "Our DFT code, r²SCAN DFPT Γ-point phonons, permittivity and Born charges with their ground state (10 atoms, 4×4×4 k-mesh, 6×6×6 k-mesh for the density and further k-points of its own for the field's response): 2.1 min on 16 vCPUs (AMD EPYC).", "pydefect, finite-size charge corrections, 11 runs: 1 to 3 s each on 4 vCPUs (AMD EPYC), summing to 24 s.", "Its runs, timed or not, include those on the perfect crystal, and any on an element, but not those behind its hull of competing phases."]}}